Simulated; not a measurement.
{"material": "amorphous AlScO₃ on GaN", "family": "amorphous insulators on GaN and silicon carbide", "design": {"channel": "GaN", "host": "Sc", "guest": "Al", "share": 0.5, "nitrogen": 0}, "what": "one cell of amorphous AlScO₃", "formula": "Al23Sc23O69", "method": "Quenched from the melt with the learned potential PET-MAD, which also gave the vibrations, and relaxed with its cell in r²SCAN (our DFT code). The gap with vibrations is from one snapshot, so its difference from the gap at rest is noisy. A gap is at Γ. It passes over one filled level for every 20 anions, and up to as many empty ones that are spread over fewer than ten atoms. Our DFT code is version 0.2.0, and VASP is version 6.6.1, in our patched build r10. PET-MAD gives forces in two ways, as the gradient of its energy and by a quicker direct prediction, which needn't agree with it. This cell was quenched with the gradient, and the glasses in the method's own check against measurements with the direct forces. The optical permittivity is from r²SCAN in VASP.", "check_against_measurements": {"summary": "Barriers for holes were compared with 18 photoemission values from three groups, mostly of simple oxides on GaN. A change of insulator within one group's values was 0.63 eV off, against 1.03 eV for predicting no change, but among the metal oxides alone it was hardly better than predicting no change. Barriers for electrons failed the same check (1.6 eV off, no better than no change), and oxynitrides, the interface's own dipole and the other properties are unchecked.", "properties": {"barrier for holes": {"bar": "missed, with an error in a change of 0.63 eV, where 0.5 was allowed and predicting no change gives 1.03", "least_change_taken_as_resolved": "0.65 eV"}}, "failed": {"barrier for electrons": "an error in a change of 1.63 eV, against a bar of 0.50 and 1.60 for predicting no change"}}, "known_limit": "Against 12 measured cases on GaN and SiC, ten of this method's conduction edges were within about 0.8 eV, as often high as low. MgO's was about 3 eV too low, and that of an oxide of Al and Ti 1.5 eV too high. So a change in the barrier for electrons between insulators was no better than predicting none.", "caveats": ["By our own rule, a cell is partly crystallised if its cations' strongest Bragg peak is over half a perfect crystal's. Glassy ones have 0.15 to 0.4 of it, and some lie between.", "The hybrid's gaps of these glasses can miss those of real films by about 2 eV either way. Silica's is 9.9 eV against a measured 8.9 (Afanas'ev and Stesmans, 2000), and MgO's barriers on GaN are 2.3 eV for holes and 0.1 for electrons, against a measured 1.2 and 2.8 (Supardan and colleagues, 2019)."], "quench_ps": 13.8, "partly_crystallised": false, "density_g_cm3": 3.217, "optical_permittivity_zz": 3.319, "gap_ev": {"r2scan": 4.605, "hse06": 5.734, "dielectric_dependent_pbe0": 6.983, "dielectric_dependent_pbe0_with_vibrations": 6.804}, "cations": {"Al": {"anions_around": 4.391, "median_bond_angstrom": 1.79}, "Sc": {"anions_around": 5.652, "median_bond_angstrom": 2.091}}, "largest_force_left_ev_angstrom": 0.015, "structure_from_learned_potential": {"lattice_angstrom": [[11.244, 0.0, 0.0], [0.0, 11.244, 0.0], [0.0, 0.0, 11.244]], "sites_fractional": [["O", 0.4013, 0.0501, 0.5876], ["Al", 0.8962, 0.9042, 0.7954], ["O", 0.5154, 0.9286, 0.7859], ["O", 0.6001, 0.7011, 0.0593], ["Al", 0.2109, 0.5538, 0.899], ["O", 0.1952, 0.1178, 0.9507], ["Sc", 0.5038, 0.8677, 0.0926], ["Sc", 0.8992, 0.1825, 0.9188], ["Sc", 0.8861, 0.1896, 0.2511], ["O", 0.2829, 0.5438, 0.5099], ["O", 0.1199, 0.0236, 0.6016], ["Al", 0.7259, 0.4165, 0.3908], ["O", 0.3739, 0.8158, 0.4242], ["Sc", 0.0819, 0.0211, 0.0634], ["O", 0.0852, 0.9517, 0.2353], ["Sc", 0.4074, 0.0694, 0.7559], ["Al", 0.4423, 0.39, 0.0263], ["Sc", 0.4427, 0.9832, 0.4253], ["O", 0.8742, 0.4417, 0.4527], ["Sc", 0.5456, 0.3186, 0.5541], ["O", 0.3755, 0.7394, 0.145], ["O", 0.4368, 0.6167, 0.3401], ["O", 0.8925, 0.7666, 0.8804], ["O", 0.6074, 0.6896, 0.8092], ["O", 0.6421, 0.9656, 0.4497], ["Sc", 0.6409, 0.5862, 0.6635], ["O", 0.3638, 0.3133, 0.5518], ["O", 0.3668, 0.9657, 0.0314], ["Sc", 0.7181, 0.7716, 0.9303], ["O", 0.9223, 0.7883, 0.1396], ["O", 0.8348, 0.577, 0.0362], ["Sc", 0.7934, 0.6624, 0.1971], ["O", 0.0938, 0.5703, 0.0047], ["O", 0.7569, 0.483, 0.756], ["O", 0.9288, 0.8771, 0.4468], ["O", 0.1954, 0.4199, 0.8089], ["O", 0.6953, 0.5322, 0.2855], ["Al", 0.2501, 0.3945, 0.4647], ["Sc", 0.3568, 0.1393, 0.0462], ["O", 0.0981, 0.6948, 0.5507], ["O", 0.7301, 0.1608, 0.8181], ["Al", 0.9652, 0.6734, 0.6346], ["Al", 0.3384, 0.7325, 0.2939], ["O", 0.8558, 0.3506, 0.9597], ["Al", 0.1606, 0.0689, 0.2989], ["Al", 0.6729, 0.9342, 0.294], ["Sc", 0.9758, 0.445, 0.0525], ["O", 0.2767, 0.059, 0.3961], ["O", 0.7483, 0.2695, 0.3421], ["O", 0.2166, 0.1398, 0.1697], ["O", 0.4882, 0.5044, 0.1281], ["Al", 0.7941, 0.1642, 0.662], ["O", 0.684, 0.4383, 0.5446], ["O", 0.9383, 0.6259, 0.3007], ["Sc", 0.0556, 0.3577, 0.6893], ["Al", 0.8357, 0.4407, 0.6146], ["O", 0.1818, 0.7127, 0.3172], ["O", 0.7312, 0.7914, 0.3078], ["O", 0.1215, 0.4725, 0.3744], ["O", 0.1409, 0.8574, 0.0071], ["Al", 0.1872, 0.2799, 0.9117], ["Al", 0.97, 0.4802, 0.3413], ["O", 0.8801, 0.0333, 0.6542], ["Al", 0.4456, 0.2764, 0.2987], ["Al", 0.4459, 0.6387, 0.0416], ["O", 0.6818, 0.1846, 0.5575], ["O", 0.2959, 0.3247, 0.3275], ["O", 0.6523, 0.925, 0.0088], ["O", 0.1441, 0.3087, 0.5494], ["Sc", 0.2513, 0.1499, 0.5507], ["O", 0.3586, 0.5282, 0.957], ["Sc", 0.7379, 0.8006, 0.4889], ["O", 0.9623, 0.3788, 0.2198], ["Sc", 0.3663, 0.3702, 0.73], ["Al", 0.9846, 0.9502, 0.5712], ["O", 0.9382, 0.1383, 0.085], ["Sc", 0.146, 0.3041, 0.2236], ["O", 0.8832, 0.2935, 0.6576], ["O", 0.5075, 0.2519, 0.7256], ["O", 0.4832, 0.4892, 0.6589], ["Al", 0.2831, 0.8644, 0.9445], ["O", 0.7628, 0.0604, 0.2855], ["Al", 0.6308, 0.9996, 0.8718], ["Al", 0.4774, 0.7774, 0.7868], ["O", 0.8151, 0.6775, 0.5958], ["Al", 0.1639, 0.6134, 0.4364], ["O", 0.0478, 0.2379, 0.8298], ["Al", 0.5373, 0.5217, 0.2745], ["O", 0.3496, 0.2936, 0.9328], ["O", 0.7428, 0.9133, 0.8051], ["O", 0.1294, 0.3418, 0.0478], ["O", 0.5249, 0.9412, 0.2474], ["Sc", 0.1282, 0.0665, 0.7846], ["O", 0.258, 0.9318, 0.7992], ["O", 0.0507, 0.1811, 0.325], ["Sc", 0.0139, 0.731, 0.999], ["O", 0.5361, 0.3907, 0.3645], ["O", 0.4034, 0.7597, 0.9265], ["O", 0.4447, 0.27, 0.1417], ["O", 0.9942, 0.833, 0.6865], ["Sc", 0.01, 0.8021, 0.2982], ["O", 0.3748, 0.7432, 0.674], ["O", 0.9748, 0.5159, 0.6633], ["Al", 0.6742, 0.135, 0.4057], ["O", 0.5167, 0.1621, 0.3806], ["O", 0.2615, 0.1847, 0.7358], ["Al", 0.5927, 0.2417, 0.8547], ["O", 0.1756, 0.6842, 0.8192], ["O", 0.5939, 0.708, 0.5401], ["O", 0.5827, 0.3715, 0.941], ["Sc", 0.7348, 0.4731, 0.9259], ["O", 0.5238, 0.116, 0.9151], ["Sc", 0.2036, 0.7876, 0.6877], ["Sc", 0.4263, 0.6626, 0.5197], ["O", 0.9786, 0.011, 0.8819]]}, "structure_after_r2scan": {"lattice_angstrom": [[11.132, -0.085, 0.03], [-0.085, 11.218, -0.101], [0.03, -0.101, 11.402]], "sites_fractional": [["O", 0.4007, 0.0511, 0.5839], ["Al", 0.897, 0.9009, 0.7967], ["O", 0.5165, 0.9301, 0.7811], ["O", 0.6016, 0.7052, 0.058], ["Al", 0.213, 0.5559, 0.9006], ["O", 0.1946, 0.1204, 0.95], ["Sc", 0.5013, 0.8722, 0.0911], ["Sc", 0.8984, 0.1792, 0.9203], ["Sc", 0.8856, 0.1903, 0.25], ["O", 0.2872, 0.5446, 0.5067], ["O", 0.1215, 0.0218, 0.6047], ["Al", 0.7212, 0.4173, 0.3914], ["O", 0.3727, 0.8185, 0.4207], ["Sc", 0.0826, 0.0219, 0.0643], ["O", 0.0867, 0.9501, 0.2331], ["Sc", 0.4087, 0.0686, 0.7504], ["Al", 0.444, 0.3923, 0.0268], ["Sc", 0.4425, 0.9866, 0.4227], ["O", 0.8723, 0.4452, 0.4527], ["Sc", 0.5442, 0.3172, 0.5597], ["O", 0.3738, 0.7401, 0.1436], ["O", 0.4392, 0.6205, 0.3359], ["O", 0.8909, 0.7662, 0.8815], ["O", 0.6053, 0.6917, 0.808], ["O", 0.6404, 0.9646, 0.4499], ["Sc", 0.6382, 0.5843, 0.6656], ["O", 0.3631, 0.3119, 0.5524], ["O", 0.3615, 0.9671, 0.0344], ["Sc", 0.7151, 0.7758, 0.9292], ["O", 0.921, 0.7878, 0.141], ["O", 0.8383, 0.5754, 0.0369], ["Sc", 0.7931, 0.6618, 0.1956], ["O", 0.0943, 0.5704, 0.0042], ["O", 0.757, 0.4835, 0.7547], ["O", 0.9316, 0.8718, 0.4499], ["O", 0.1947, 0.4198, 0.813], ["O", 0.6976, 0.5315, 0.2857], ["Al", 0.25, 0.3934, 0.4672], ["Sc", 0.357, 0.1419, 0.0423], ["O", 0.1017, 0.6937, 0.5524], ["O", 0.7276, 0.1591, 0.8164], ["Al", 0.9659, 0.6725, 0.6328], ["Al", 0.3389, 0.7327, 0.2908], ["O", 0.859, 0.3499, 0.958], ["Al", 0.1609, 0.0703, 0.2964], ["Al", 0.6738, 0.9306, 0.2978], ["Sc", 0.9767, 0.4443, 0.0568], ["O", 0.2751, 0.0614, 0.3945], ["O", 0.748, 0.2698, 0.3435], ["O", 0.2155, 0.1403, 0.1682], ["O", 0.4916, 0.5079, 0.1273], ["Al", 0.7928, 0.162, 0.6607], ["O", 0.6821, 0.4381, 0.545], ["O", 0.9405, 0.6233, 0.2954], ["Sc", 0.0532, 0.3581, 0.6926], ["Al", 0.8353, 0.4409, 0.6125], ["O", 0.1821, 0.7096, 0.3185], ["O", 0.7326, 0.7891, 0.3114], ["O", 0.1204, 0.4701, 0.3773], ["O", 0.1369, 0.8584, 0.0039], ["Al", 0.1854, 0.2822, 0.9147], ["Al", 0.9684, 0.4794, 0.3411], ["O", 0.8791, 0.0321, 0.6528], ["Al", 0.4462, 0.2765, 0.2984], ["Al", 0.4476, 0.6407, 0.0423], ["O", 0.6809, 0.1828, 0.5569], ["O", 0.2959, 0.3229, 0.3309], ["O", 0.6483, 0.9302, 0.0041], ["O", 0.1431, 0.3092, 0.5537], ["Sc", 0.2492, 0.1494, 0.5502], ["O", 0.36, 0.5301, 0.9594], ["Sc", 0.7395, 0.7994, 0.4903], ["O", 0.9615, 0.376, 0.2209], ["Sc", 0.3633, 0.3639, 0.7335], ["Al", 0.985, 0.9476, 0.5736], ["O", 0.9379, 0.1382, 0.0846], ["Sc", 0.1472, 0.305, 0.2244], ["O", 0.8809, 0.294, 0.6565], ["O", 0.5069, 0.2469, 0.7264], ["O", 0.4856, 0.4786, 0.6692], ["Al", 0.2808, 0.8653, 0.9424], ["O", 0.7646, 0.0581, 0.2883], ["Al", 0.6309, 0.0024, 0.8689], ["Al", 0.4761, 0.7787, 0.7866], ["O", 0.8153, 0.6768, 0.5954], ["Al", 0.1658, 0.6123, 0.4369], ["O", 0.047, 0.2373, 0.8306], ["Al", 0.5383, 0.5222, 0.2731], ["O", 0.3501, 0.2962, 0.9326], ["O", 0.7435, 0.9129, 0.8058], ["O", 0.1301, 0.3421, 0.0508], ["O", 0.5268, 0.9389, 0.2475], ["Sc", 0.1286, 0.067, 0.7853], ["O", 0.2586, 0.9328, 0.7999], ["O", 0.0505, 0.181, 0.3235], ["Sc", 0.0102, 0.728, 0.9996], ["O", 0.5371, 0.3932, 0.3633], ["O", 0.4043, 0.7638, 0.9265], ["O", 0.4434, 0.2737, 0.142], ["O", 0.9946, 0.8319, 0.6878], ["Sc", 0.0109, 0.8008, 0.2977], ["O", 0.3762, 0.744, 0.672], ["O", 0.9758, 0.5168, 0.6635], ["Al", 0.6751, 0.1356, 0.4056], ["O", 0.5171, 0.1623, 0.377], ["O", 0.2631, 0.1848, 0.735], ["Al", 0.5905, 0.2413, 0.8549], ["O", 0.1799, 0.6853, 0.8222], ["O", 0.5954, 0.7037, 0.54], ["O", 0.5853, 0.3712, 0.9416], ["Sc", 0.7401, 0.4719, 0.9233], ["O", 0.5201, 0.1164, 0.9148], ["Sc", 0.2042, 0.7862, 0.6906], ["Sc", 0.4262, 0.672, 0.5127], ["O", 0.9782, 0.0111, 0.8806]]}, "run_times": ["r²SCAN and HSE06 on the channel's crystal in our DFT code (4 atoms): 11 s on 16 vCPUs (Intel Xeon).", "melt and quench of the insulator on the channel with PET-MAD, 10 runs (297 atoms): 709 to 1,213 s each on 16 vCPUs (AMD EPYC, Intel Xeon).", "r²SCAN relaxation of the stack in our DFT code, 10 runs (387 atoms): 383 to 1,516 s each on 16 vCPUs (AMD EPYC, Intel Xeon).", "melt, quench and vibrations of the glass with PET-MAD, on its energy's gradient, 6 runs (115 atoms): 4,262 to 4,514 s each on 4 vCPUs (AMD EPYC).", "r²SCAN relaxation of the glass in our DFT code, 6 runs (115 atoms): 136 to 219 s each on 16 vCPUs (AMD EPYC, Intel Xeon).", "levels of the glass in our DFT code, once with HSE06 and twice with dielectric-dependent PBE0, 6 runs (115 atoms): 196 to 731 s each on 16 vCPUs (AMD EPYC, Intel Xeon)."]}